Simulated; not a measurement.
{"formula": "ZnS", "space_group": "F-43m", "property": "a first look at the phonon spectrum and its stability", "method": {"name": "harmonic phonons in a learned potential, starting from the crystal as relaxed in r²SCAN", "program": "the learned potential PET-OMAD", "settings": {"potential": "PET-OMAD"}, "run_in": "PET-OMAD", "by_quantity": ["standard entropy: PET-OMAD, harmonic, on a structure that the potential relaxed and DFT didn't, at 298 K", "heat capacity: PET-OMAD, harmonic, at constant volume, on a structure that the potential relaxed and DFT didn't, at 298 K", "highest phonon at Γ without LO–TO splitting: PET-OMAD, harmonic, on a structure that the potential relaxed and DFT didn't"], "in_general": "The potential, and not DFT, relaxes the crystal. Force constants come from moving each atom in a supercell. A potential has no electric fields or spins, so the LO–TO splitting is missing. In PET-MAD, 14 of 217 non-magnetic crystals known at room temperature have imaginary modes, and nine in ten of the stable ones' entropies lie within 8% of measured ones (CRC Handbook; Robie and Hemingway, 1995). The potential gives the forces, and no DFT is run. Our own scripts relax the crystal, and find the force constants and frequencies at the calculated wavevectors. phonopy interpolates, and the scripts sum over its modes."}, "notes": ["Dispersion: every mode's frequency in cm⁻¹ along three lines from Γ, in the reciprocal axes of the conventional cell, up to the wave that doubles the primitive cell. A point with * is interpolated."], "structure": {"cell": {"a": 5.39}, "sites": [["Zn", "4a", 0, 0, 0], ["S", "4c", 0.25, 0.25, 0.25]], "relaxed_in": "r²SCAN", "starting_structure": "a measured one from the Crystallography Open Database"}, "values": {"has_no_imaginary_phonon_by_a_learned_potential": true, "lowest_optical_phonon_at_Γ_(negative_if_imaginary)_by_a_learned_potential_in_cm⁻¹": 278, "highest_phonon_at_Γ_without_the_LO_shift_by_a_learned_potential_in_cm⁻¹": 278, "lowest_phonon_among_the_waves_that_double_the_cell_(negative_if_imaginary)_by_a_learned_potential_in_cm⁻¹": 68, "most_imaginary_phonon_(negative_or_0_if_there_is_none)_by_a_learned_potential_in_cm⁻¹": 0, "top_of_the_phonon_spectrum_by_a_learned_potential_in_cm⁻¹": 343, "mean_phonon_frequency_by_a_learned_potential_in_cm⁻¹": 212, "ratio_of_the_lowest_phonon_gap's_upper_edge_to_its_lower_(1_if_there_is_no_gap)_by_a_learned_potential": 1.33, "zero-point_energy_by_a_learned_potential_in_meV_per_atom": 39.4, "vibrational_entropy_at_298_K_by_a_learned_potential_in_J/(K·mol_of_atoms)": 29.6, "harmonic_heat_capacity_at_298_K_by_a_learned_potential_in_J/(K·mol_of_atoms)": 22.5}, "notes_on_the_results": {"notes": ["Harmonic phonons in the learned potential PET-OMAD, which learned PBEsol, from moving each atom in a supercell at least 18 Å across. The potential itself relaxed the crystal, to 19.22 Å³ per atom, and every value here is for that structure, which DFT didn't relax. The potential has no electric fields, so a polar insulator's LO–TO splitting is missing, and the top of its spectrum may be too low.", "Stability: no mode is imaginary at the wavevectors that were calculated, and the interpolation finds none between them, though it can miss a weak instability to a uniform strain.", "At Γ the optical modes are at 278 (×3) cm⁻¹. The whole spectrum's top is 343 cm⁻¹.", "On the zone's boundary, where a wave doubles the cell, the lowest mode at each point is 68 cm⁻¹ at L and 89 cm⁻¹ at X. The softest has 75% of its kinetic energy on Zn and 25% on S, and moves the atoms mostly across the wavevector. Zn moves furthest.", "Branches, with each element's share of their kinetic energy: 3 from 0 to 210 cm⁻¹ (83% Zn, 17% S); 3 from 278 to 343 cm⁻¹ (83% S, 17% Zn). The gap between them is 68 cm⁻¹ wide, and the frequency of its upper edge is 1.33 times that of its lower edge.", "The mean frequency is 212 cm⁻¹. By element it is 151 for Zn and 274 for S. At 298 K the root-mean-square displacement along one axis is 0.103 Å for Zn and 0.091 Å for S.", "The zero-point energy is 39.4 meV per atom, and the vibrational free energy, with it, is −6 meV per atom at 298 K, −127 at 600 K and −346 at 1000 K. At 298 K the entropy is 29.6 and the heat capacity at constant volume 22.5 J/(K·mol of atoms), which is 90% of 3R. These leave out anharmonicity, thermal expansion and any part of the electrons or spins.", "Along (ζ, 0, 0), ζ = 0: 0 (×3), 278 (×3); ζ = 1/4*: 53 (×2), 73, 286 (×2), 315; ζ = 1/2: 76 (×2), 142, 294 (×2), 330; ζ = 3/4*: 86 (×2), 191, 305 (×2), 323; ζ = 1: 89 (×2), 210, 309 (×2), 320.", "Along (ζ, ζ, 0), ζ = 0: as above; ζ = 1/4: 45, 67, 110, 281, 288, 339; ζ = 1/2: 76, 107, 170, 291, 304, 333; ζ = 3/4: 87, 114, 195, 303, 304, 333; ζ = 1: 89 (×2), 210, 309 (×2), 320.", "Along (ζ, ζ, ζ), ζ = 0: as above; ζ = 1/8*: 38 (×2), 75, 281 (×2), 315; ζ = 1/4*: 57 (×2), 135, 287 (×2), 340; ζ = 3/8*: 65 (×2), 181, 290 (×2), 330; ζ = 1/2: 68 (×2), 194, 291 (×2), 332."]}, "run_times": {"this_calculation": ["The learned potential PET-OMAD, relaxation, and finite-displacement phonons in a supercell (256 atoms, 12 displacements): 11 s on 4 vCPUs (Intel Xeon).", "phonopy, phonon spectrum and thermal properties from given force constants (2 atoms): 2 s on 4 vCPUs (AMD EPYC).", "phonopy, phonon dispersion from given force constants (2 atoms): 1 s on 4 vCPUs (AMD EPYC).", "Together these used 56 vCPU-seconds."]}}